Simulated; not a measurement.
{"formula": "ThNCl", "space_group": "P4/nmm", "property": "large polarons", "method": {"name": "r²SCAN, by Fröhlich's model and Feynman's solution of it, from the band masses, the Born charges and the vibrations at Γ", "program": "dft", "known_error": "In our tests on six simple semiconductors and halides, the electrons' coupling lay within 20% of the value that follows from measurements in five (listed by Devreese, arXiv:cond-mat/0004497) and was half of it in CuCl (whose measured phonon we took from memory), and holes, edges of d or f bands and compounds of Pb, Bi or Po weren't tested."}, "notes": ["Spin–orbit coupling is left out. Where an edge is made of the levels of Th, other than s levels, it can change that carrier's mass severalfold, and the other values change with the mass.", "Masses are in electron masses, at the polar phonons' energy from each band edge, and α is the Fröhlich coupling. The model leaves out short-range forces, which can trap a carrier whatever its α.", "Here k is in the reciprocal vectors of the cell that is given.", "The remaining notes are on the crystal's structure and ground state.", "The gap in r²SCAN is typically 20 to 30% too narrow, by our tests."], "structure": {"origin_choice": 2, "cell": {"a": 4.089, "c": 7.01}, "sites": [["Th", "2c", 0.25, 0.25, 0.1646], ["N", "2a", 0.75, 0.25, 0], ["Cl", "2c", 0.25, 0.25, 0.6227]], "relaxed_in": "r²SCAN", "starting_structure": "a calculated one from the Materials Project"}, "values": {"electron_frohlich_coupling": 2.06, "electron_polaron_binding_meV": 101, "electron_polaron_mass_m_e": 1.1, "hole_frohlich_coupling": 3.11, "hole_polaron_binding_meV": 150, "hole_polaron_mass_m_e": 3.2, "mean_longitudinal_polar_phonon_meV": 48}, "ground_state": {"method": "r²SCAN", "program": "dft", "energy_above_hull_meV_per_atom": 0, "magnetic_order": "none"}, "notes_on_the_results": {"notes": ["ε∞ is 5.45 and ε₀ is 22.6, and 1/ε∞ − 1/ε₀, as a mean over directions, is 0.137. The longitudinal polar modes that screen most lie between 16 and 77 meV. One mean stands for them only roughly.", "Electrons, at Γ: the conductivity mass is 0.72, and α uses ⟨√m⟩² = 0.72. Summed over the polar modes, α is 2.06, and with a mean phonon of 48 meV the length √(ħ/2mω) is 10.5 Å. The polaron is bound by 101 meV, and its mass is 1.1.", "Holes, at a point near k = (0.31, 0.31, 0.46): the conductivity mass is 1.2, and α uses ⟨√m⟩² = 1.6. Summed over the polar modes, α is 3.11, and with a mean phonon of 46 meV the length √(ħ/2mω) is 7.1 Å. The polaron is bound by 150 meV, and its mass is 3.2. With the band's anisotropy, the coupling adds to the polaron's mass, to first order, as α = 4.35 would in a round band. By direction and band, the masses run from about 0.57 to 35 or more, so one mass stands for them only roughly.", "Each band within 0.12 eV of an edge is calculated out to 0.4 Å⁻¹ from it, and interpolated smoothly between the calculated directions. The conductivity mass is from the carriers' mean squared speed in those bands, by Boltzmann's weights. Their kT is set to two fifths of the phonons' energy, so that a parabolic band's current would be carried at that energy.", "For the coupling and the range of masses, a band is taken as a parabola in each direction, which understates α and the polaron's mass where it flattens further out. Where it doesn't reach the phonons' energy, the parabola is fitted where it comes nearest to that, and is rough. In the coupling, a split-off band counts by its Boltzmann factor at 300 K, or is left out if it's over 0.04 eV away and flat in some direction. A polaron's mass is the conductivity mass times the factor that Feynman's whole solution gives for the ellipsoid that best fits its band."]}, "run_times": {"this_property": ["r²SCAN DFPT Γ-point phonons, permittivity and Born charges with their ground state (6 atoms, 72 k-points, further k-points of its own for the field's response): 15 s on 4 vCPUs (AMD EPYC 9R45).", "r²SCAN single point with band energies, 4 runs (6 atoms, 72 k-points): from 6 s (bands at 1 k-point) to 29 s (bands at 190 k-points) on 4 vCPUs, summing to 54 s.", "Together these used 4.6 vCPU-minutes."]}}